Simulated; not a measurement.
{"title": "Selective deposition: H₂ [hydrogen] on what Ru(cymene)(chd) [(1,3-cyclohexadiene)(p-cymene)ruthenium] leaves on amorphous MoO₃ with 4.1 OH per nm² (a model of molybdenum's native oxide)", "notation": "A star marks what is bound to the surface. ·H marks a molecule or ligand that has taken up a hydrogen. cymene is p-cymene and chd is 1,3-cyclohexadiene. Where an atom is called the face's, it may be the fragment's.", "series": [{"series": "Selective deposition: H₂ [hydrogen] on what Ru(cymene)(chd) [(1,3-cyclohexadiene)(p-cymene)ruthenium] leaves on each surface", "what_changes": "the surface"}, {"series": "Selective deposition: H₂ [hydrogen] on what each precursor leaves on amorphous MoO₃ with 4.1 OH per nm² (a model of molybdenum's native oxide)", "what_changes": "the precursor"}, {"series": "Selective deposition: each co-reactant on what Ru(cymene)(chd) [(1,3-cyclohexadiene)(p-cymene)ruthenium] leaves on amorphous MoO₃ with 4.1 OH per nm² (a model of molybdenum's native oxide)", "what_changes": "the co-reactant"}], "method": {"slab": "The slab is a free film of fixed area, which a learned potential quenched from the melt, gave three split water molecules on top, and annealed. r²SCAN+rVV10 then relaxed it, and found no lower form in three anneals of 2 ps from 600 K. Its lower part is held, and its back is bare. It carries the product of the fastest first reaction that was found, Ru(cymene)(chd) → Ru(cymene)* + chd. For this record DFT relaxed all but the 43 held atoms of the slab's 130 (Mo₂₄RuC₁₀H₂₀O₇₅), in a periodic cell of 13.00 by 13.00 Å at 120° (1.46 nm²) that is 30 Å high.", "dft": "Plane-wave PAW DFT, with a cutoff of 540 eV (around which the plane waves fade out), the Γ point alone, Gaussian smearing of 0.01 eV and a dipole correction. Each gas is one molecule in a box, at the same cutoff. Structures were converged on r²SCAN+rVV10's own forces, to 0.03 eV/Å unless a doubt says otherwise, by our optimiser, in which a learned potential only chooses the next point. Each energy is then a single point with a search for lower electronic states, magnetic ones included. The values in HSE06-D3(BJ), optB88-vdW and rev-vdW-DF2 are such single points on r²SCAN+rVV10's structures, and not those methods' own minima or saddles. ωB97M-V was run only where r²SCAN+rVV10 gives the slab a gap of over 1.2 eV in all the states concerned.", "search_for_poses": "The bound state is the lowest unreacted one that the searches for reactions met, so only places near the reacting sites were tried.", "search_for_reactions": "The sorts of reaction were chosen by rule, from the molecule's groups and the face's sites. Each was searched with the potential PET-MAD (PET-MAD-S 1.6, learned from r²SCAN without spin), with D3(BJ) added, from many docked starts at a few sites of each kind, by climbing from half-made bonds and by driving them. A second search with a learned potential proposed further paths. DFT followed the likeliest paths of the likeliest sorts, going by their tops and by how firmly their products are held. A product is its own path's, where one was joined, and a lower one may lie at another site. No barrier was searched for between the gas, the bound state and a path's own start. A lower path, or another reaction altogether, may exist.", "warnings": "The optimiser's points go through the program's interface for dynamics, which can warn of a trajectory's energy whenever the search jumps to an unrelated structure. A real change of electronic state at a given structure shows against its single point, and is then listed as a doubt.", "states": "All of these are r²SCAN+rVV10's, unless a key names another method. An atom's number is its place in the cell, and a bonded neighbour is any atom within about 1.3 times the sum of the covalent radii, which at a saddle can be a mere contact. An imaginary wavenumber is from DFT's curvature along a direction that the optimiser's model gave, so its size is a lower limit. Atoms' moments are Hirshfeld's. A slab's gap and edges are those of the whole thin slab at its k-points, surface states and underside included, so they aren't the material's own. Where a molecule has no bound empty level, its LUMO is a state of its box. The dipole is the whole cell's, and is positive where its positive end is on top. Positions are those of the molecule and the atoms that hold it, with the vacuum along +z."}, "known_errors": ["This method's transition states missed our check against measurements: r²SCAN+rVV10 put 18 of 19, mostly of small molecules on silicon and metals, lower against the gas than experiments do, and was off by 0.38 eV on average (76% of their mean size, or 3.7 decades in a rate at 250 °C), and rev-vdW-DF2 by 0.30 eV (59%). A second check judged r²SCAN+rVV10's mean errors by pass marks that we fixed beforehand. Its measurements are mostly of small molecules, and its desorptions mostly of weakly bound ones, near 200 K. The 55 free-energy barriers to desorption from metals were 22% off, mostly too high, which passes, but is no better than guessing one value for all (rev-vdW-DF2 was 30% off, mostly too low, and misses). Without Au and Ag r²SCAN+rVV10's error is 32%, which would miss. The 31 on bare oxides and graphite were 18% off, which passes (rev-vdW-DF2 was 29% off, and misses). The 20 prefactors of desorption were 1.5 decades off, mostly too high, which only just passes, but is no better than guessing one value for all. The 16 free-energy barriers to a first reaction on metals were 26% off, mostly too low, which misses (rev-vdW-DF2 was 26% off, mostly too low, and misses). The 14 free-energy barriers to a layer's decomposition on metals were 51% off, mostly too high, which misses, and is no better than guessing one value for all (rev-vdW-DF2 was 50% off, and misses). The worst was four times too high, in a perfect layer that left its fragments no free site, and 3 more layers gave no value. The 10 chances that a precursor reacts at a collision were 4.2 decades off, too high in 8, which misses, and is no better than guessing one value for all (rev-vdW-DF2 was 4.0 decades off, too high in 8, and misses). About half of those references are our estimates from the dose that saturates a face, whereas the calculation is for its best site. The 12 chances that H₂ or CH₄ reacts at a collision with a metal were 1.6 decades off, too high in 12, which passes (rev-vdW-DF2 was 1.0 decades off, too high in 10, and passes). The 43 full layers' densities were 27% off, which misses. On metals the outcome was right for 42 of 43 molecules that react on heating, and 18 of 27 that leave whole, which misses. Another 5 of its slowest cases hadn't ended. No rate was checked for a precursor of Mo, Ru or Hf, on a native oxide, or for any precursor on a layer.", "In r²SCAN+rVV10, 39 bound states moved by 0.02 eV on average (1% of the binding), and by 0.2 eV at most. The tops of 34 fastest reactions moved by 0.11 eV (11% of the barrier): four were lower by 0.1 to 0.5 eV, and three were higher, the worst by 0.8 and 1.2 eV. Once a slower reaction's top fell by 0.5 eV, which made it the fastest. Both searches share their potentials and their rules for sites, so they can miss the same path.", "Outside the rates, energies are electronic ones, extrapolated to no smearing, with no zero-point, thermal or entropy terms and no spin–orbit coupling. They hold for this slab and coverage, and the slab's size wasn't varied for this case.", "The face is one ideal slab, without steps, defects or impurities other than any that its description names, and it carries one such molecule in each cell.", "These are calculated steps on ideal slabs, and no forecast of whether or where a film grows, even where the methods agree. A rule that we built on such steps called 22 of 50 published cases of selective deposition rightly (44%), where always saying “no selectivity” gets 25."], "binding": {"value": {"quantity": "adsorption energy, which is negative where it binds. With its sign turned it's the barrier to desorption, if none lies in the way of adsorption", "eV": {"r²SCAN+rVV10": -0.2, "HSE06-D3(BJ)": -0.73, "optB88-vdW": -0.2, "rev-vdW-DF2": -0.26}, "agreement": "The slab's 4 methods with dispersion agree on the sign, and span 0.53 eV, or 265% of r²SCAN+rVV10's value."}, "held_by": "2 bonds between its H and the face's Ru", "shortest_distances_Å": {"its H to the face's Ru": 1.79}, "its_most_stretched_bond": "H–H, by 12%", "states": {"the surface alone": {"bonded_neighbours_Å": {"Ru106": "O96 2.01, O74 2.15, O44 2.20, C112 2.15, C116 2.16, C111 2.17, C115 2.21, C113 2.22, C110 2.23"}, "bader_charges_e": {"Ru106": 1.22}, "moments_muB": {"cell": 2.0, "Mo45": 0.83, "Mo29": 0.25, "Mo37": 0.15, "Mo9": 0.12}, "gap_eV": {"r²SCAN+rVV10": 0.23, "HSE06-D3(BJ)": 0.44}, "band_edges_from_the_vacuum_eV": {"r²SCAN+rVV10": {"highest_filled": -4.99, "lowest_empty": -4.76}, "HSE06-D3(BJ)": {"highest_filled": -5.12, "lowest_empty": -4.68}}, "dipole_e_Å": 1.08}, "the free molecule": {"bonded_neighbours_Å": {"H131": "H132 0.74", "H132": "H131 0.74"}, "bader_charges_e": {"H131": 0.0, "H132": 0.0}, "homo_lumo_gap_eV": {"r²SCAN+rVV10": 10.91, "HSE06-D3(BJ)": 11.49}}, "the bound molecule": {"bonded_neighbours_Å": {"Ru106": "H132 1.79, H131 1.81, O96 1.91, C111 2.19, C116 2.19, C112 2.20, C110 2.20, C115 2.21, C113 2.22", "H131": "H132 0.83, Ru106 1.81", "H132": "H131 0.83, Ru106 1.79"}, "bader_charges_e": {"Ru106": 0.94, "H131": 0.0, "H132": 0.04, "sum over the atoms from the gas": 0.04}, "moments_muB": {"cell": 2.0, "Mo45": 1.01, "Ru106": 0.41}, "gap_eV": {"r²SCAN+rVV10": 0.66, "HSE06-D3(BJ)": 1.25}, "dipole_e_Å": 1.22}}, "vibrations": {"method": "r²SCAN+rVV10, harmonic, with imaginary wavenumbers written as negative", "moving_atoms": "H2", "zero_point_energy_less_the_reactants_eV": 0.15, "wavenumbers_per_cm": [3191, 1526, 953, 549, 370, 298]}, "positions_Å": "Ru106 4.03 5.56 16.83; H131 3.97 6.83 15.53; H132 4.33 7.20 16.18"}, "notes_on_the_binding": ["HSE06-D3(BJ)'s values are less sure, since the program warned of the surface alone and the bound molecule (dispersion reference change)."], "reactions": [{"sort": "scission of its H–H bond across the fragment's bond to the face", "equation": "Ru(cymene)* + H₂ → RuH(cymene)* + H*, with that H on an atom that held the fragment", "outcome": "DFT joined no sound path from the reactants to the product. Nor did it find a saddle near the proposed top. DFT relaxed another start to a lower form of the product than the path's end, and that gives the reaction energy. No way to it was joined.", "values": [{"quantity": "barrier, from the bound molecule to the constrained top", "eV": {"r²SCAN+rVV10": 0.35, "HSE06-D3(BJ)": 0.27, "optB88-vdW": 0.32, "rev-vdW-DF2": 0.28}, "agreement": "The slab's 4 methods with dispersion span 0.08 eV, or 23% of r²SCAN+rVV10's value."}, {"quantity": "energy of the constrained top, from the reactants apart", "eV": {"r²SCAN+rVV10": 0.15, "HSE06-D3(BJ)": -0.46, "optB88-vdW": 0.13, "rev-vdW-DF2": 0.02}, "agreement": "The slab's 4 methods with dispersion disagree on the sign, and span 0.61 eV, or 407% of r²SCAN+rVV10's value."}, {"quantity": "reaction energy with all the products on the surface, from the reactants apart", "eV": {"r²SCAN+rVV10": -0.76, "HSE06-D3(BJ)": -1.23, "optB88-vdW": -0.57, "rev-vdW-DF2": -0.61}, "agreement": "The slab's 4 methods with dispersion agree on the sign, and span 0.66 eV, or 87% of r²SCAN+rVV10's value."}], "notes": ["HSE06-D3(BJ)'s values are less sure, since the program warned of the surface before the step, the surface after the step, the constrained top and the products together on the surface (dispersion reference change)."], "states": [{"state": "the constrained top", "lengths_Å": {"H132–O44": 1.3, "Ru106–H131": 1.7, "H131–H132": 0.97, "Ru106–O44": 3.34}, "bonded_neighbours_Å": {"O44": "Mo21 1.74", "Ru106": "H131 1.70, O96 1.91, C112 2.18, C110 2.18, C116 2.19, C113 2.20, C111 2.20, C115 2.21", "H131": "H132 0.97, Ru106 1.70", "H132": "H131 0.97"}, "bader_charges_e": {"O44": -0.88, "Ru106": 0.94, "H131": -0.23, "H132": 0.39}, "moments_muB": {"cell": 2.0, "Mo45": 1.11, "Ru106": 0.24}, "gap_eV": {"r²SCAN+rVV10": 0.52, "HSE06-D3(BJ)": 1.05}, "dipole_e_Å": 1.2}, {"state": "the products together on the surface", "bonded_neighbours_Å": {"O44": "H132 0.98, Mo21 2.01, Ru106 2.26", "Ru106": "H131 1.59, O96 1.92, O44 2.26, C111 2.15, C110 2.16, C116 2.22, C115 2.25, C112 2.37, C113 2.43", "H131": "Ru106 1.59", "H132": "O44 0.98"}, "bader_charges_e": {"O44": -1.15, "Ru106": 1.0, "H131": -0.16, "H132": 0.62}, "moments_muB": {"cell": 2.0, "Mo21": 0.76, "Mo45": 0.73}, "gap_eV": {"r²SCAN+rVV10": 0.53, "HSE06-D3(BJ)": 1.36}, "dipole_e_Å": 0.92}], "positions_Å": {"the constrained top": "Mo21 2.79 1.64 13.13; O44 3.34 3.08 13.94; Ru106 3.81 4.71 16.83; H131 2.63 4.28 15.67; H132 3.15 3.77 15.03", "the products together on the surface": "Mo21 2.73 1.56 13.22; O44 2.95 3.16 14.41; Ru106 3.82 3.75 16.42; H131 4.38 2.26 16.30; H132 2.27 3.83 14.24"}}, {"sort": "displacement of the fragment's cymene", "equation": "Ru(cymene)* + H₂ → Ru(H₂)* + cymene", "outcome": "DFT joined no sound path from the reactants to the product. Nor did it find a saddle near the proposed top.", "values": [{"quantity": "barrier, from the bound molecule to the constrained top", "eV": {"HSE06-D3(BJ)": 1.32, "optB88-vdW": 1.07, "rev-vdW-DF2": 1.26}}, {"quantity": "energy of the constrained top, from the reactants apart", "eV": {"HSE06-D3(BJ)": 0.59, "optB88-vdW": 0.88, "rev-vdW-DF2": 1.0}}, {"quantity": "reaction energy with the by-product in the gas, from the reactants apart", "eV": {"r²SCAN+rVV10": 1.54, "HSE06-D3(BJ)": 1.22, "rev-vdW-DF2": 1.45}}], "notes": ["HSE06-D3(BJ)'s values are less sure, since the program warned of the surface before the step, the surface after the step and the constrained top (dispersion reference change)."], "states": [{"state": "the constrained top", "lengths_Å": {"Ru106–H132": 3.74, "Ru106–C110": 2.92, "Ru106–C111": 3.0, "Ru106–C112": 2.62, "Ru106–C113": 2.23, "Ru106–C115": 2.11, "Ru106–C116": 2.37, "Ru106–H131": 3.08, "H131–H132": 0.74}, "bonded_neighbours_Å": {"Ru106": "O74 1.98, O43 2.01, O44 2.07, C115 2.11, C113 2.23, C116 2.37", "C110": "C111 1.41, C116 1.41, C108 1.50", "C111": "H124 1.08, C112 1.39, C110 1.41", "C112": "H125 1.08, C111 1.39, C113 1.42", "C113": "C115 1.41, C112 1.42, C114 1.49, Ru106 2.23", "C115": "H129 1.08, C113 1.41, C116 1.42, Ru106 2.11", "C116": "H130 1.08, C110 1.41, C115 1.42, Ru106 2.37", "H131": "H132 0.74", "H132": "H131 0.74"}, "bader_charges_e": {"Ru106": 1.27, "C110": -0.01, "C111": 0.0, "C112": -0.06, "C113": -0.07, "C115": -0.09, "C116": -0.11, "H131": 0.02, "H132": -0.01}, "moments_muB": {"cell": 2.0, "Mo45": 0.67, "Mo21": 0.5, "Ru106": 0.15}, "gap_eV": {"r²SCAN+rVV10": 0.29, "HSE06-D3(BJ)": 0.95}, "dipole_e_Å": 1.04}, {"state": "the surface after the step", "is": "a minimum", "lengths_Å": {"Ru106–H132": 1.73, "Ru106–H131": 1.74, "H131–H132": 0.85}, "bonded_neighbours_Å": {"Ru106": "H132 1.73, H131 1.74, O44 1.93, O96 2.03, O74 2.09, O43 2.09", "H131": "H132 0.85, Ru106 1.74", "H132": "H131 0.85, Ru106 1.73"}, "bader_charges_e": {"Ru106": 1.3, "H131": 0.01, "H132": 0.01}, "moments_muB": {"cell": 0.0, "Ru106": 0.71, "Mo45": -0.71, "Mo29": 0.27}, "gap_eV": {"r²SCAN+rVV10": 0.62, "HSE06-D3(BJ)": 1.06}, "band_edges_from_the_vacuum_eV": {"r²SCAN+rVV10": {"highest_filled": -6.21, "lowest_empty": -5.59}, "HSE06-D3(BJ)": {"highest_filled": -6.41, "lowest_empty": -5.35}}, "dipole_e_Å": 0.4, "other_bonds_since_the_reactants": "O43–Ru106 formed, and O2–Mo45 parted"}]}], "other_sorts_that_were_searched": [{"sort": "transfer of its hydrogen to the fragment's cymene", "equation": "Ru(cymene)* + H₂ → RuH(cymene·H)*", "outcome": "In DFT its product fell back, with no barrier."}], "rates": {"about": "Rates are by transition-state theory, from each named method's energies on r²SCAN+rVV10's structures, with a value for each temperature. The spread is the range of the methods' logarithms. rev-vdW-DF2 and optB88-vdW are close kin, so their agreement shows little. Gases are ideal, with their translation, rigid rotation, symmetry number and spin. Calculated vibrations are r²SCAN+rVV10's harmonic ones, of the whole molecule and of the surface's light atoms that it engages. A small imaginary one counts as real, and any under 50 cm⁻¹ is raised to that. Estimated vibrations come from a rule of ours, which turns a gas's rigid motions into soft vibrations and is fitted to calculated ones, so their prefactors are only typical ones. On 919 calculated states, most of them outside that fit, it misses the free energy's thermal part by 12% on average (about 13-fold in a rate at 280 °C), and by far more with bulky ligands, so it's shifted to match a like calculated state where there is one. Where H₂ meets a precursor's fragment, the estimate for a top or an added product is instead the median of the like calculated ones, which misses those by 7% on average. Every site is taken to cover 0.2 nm², to match the calculated one, to ignore its neighbours and to trap each molecule that strikes it while it's empty. Desorption follows from that by detailed balance. “At once” marks a constant over kT/h, about 10¹³ s⁻¹, where this theory fails and no spread is given. A reaction's rate is how fast an unreacted site is converted for good, if that were its only reaction. A product can fall back until its by-product leaves, or until a further step uses it up, which is assumed to take a second. Only the time that a site spends unreacted is counted, so a rate can exceed that step's. The rate includes the wait for a molecule, so it can't exceed the collisions, and methods that all reach that limit may still differ on the barrier. Tunnelling, other conformers and a weakly bound molecule's free gliding are left out, so the spread isn't the whole error. These are single steps on an ideal face, and not rates of growth.", "celsius": [150, 250, 350, 450], "log10_collisions_with_a_site_per_second": [5.3, 5.2, 5.2, 5.1], "the_whole_molecule": {"vibrations": "calculated", "entropy_of_adsorption_J_per_mol_K_at_250_C_and_1_bar": -119, "desorption": {"log10_rate_constant_per_second": {"r²SCAN+rVV10": ["at once", "at once", "at once", "at once"], "rev-vdW-DF2": ["at once", "at once", "at once", "at once"], "optB88-vdW": ["at once", "at once", "at once", "at once"], "HSE06-D3(BJ)": [7.8, 9.2, 10.2, 10.9]}}, "log10_share_of_sites_taken_if_it_did_not_react": {"r²SCAN+rVV10": [-8.8, -9.1, -9.2, -9.4], "rev-vdW-DF2": [-8.1, -8.5, -8.8, -9.0], "optB88-vdW": [-8.9, -9.1, -9.3, -9.4], "HSE06-D3(BJ)": [-2.5, -4.0, -5.0, -5.7], "spread": [6.4, 5.1, 4.3, 3.7]}}, "reactions": [{"equation": "Ru(cymene)* + H₂ → RuH(cymene)* + H*, with that H on an atom that held the fragment", "note": "A constrained structure stands in for its transition state, so its rate is rough. By r²SCAN+rVV10 at 150 °C its product mostly falls back, so its rate rests on the assumed further step, and would be higher if that is quicker.", "vibrations": "calculated and estimated", "over_its_transition_state_from_the_bound_molecule": {"log10_prefactor_per_second_at_250_C": 12.8, "arrhenius_activation_energy_eV_at_250_C": {"r²SCAN+rVV10": 0.31, "rev-vdW-DF2": 0.24, "optB88-vdW": 0.29, "HSE06-D3(BJ)": 0.23}, "log10_rate_constant_per_second": {"r²SCAN+rVV10": [9.1, 9.8, 10.3, 10.6], "rev-vdW-DF2": [9.9, 10.5, 10.8, 11.1], "optB88-vdW": [9.4, 10.5, 10.8], "HSE06-D3(BJ)": [10.1, 10.6, 10.9, 11.2]}}, "log10_reverse_rate_constant_per_second": {"r²SCAN+rVV10": [3.7, 5.5, 6.8, 7.7], "rev-vdW-DF2": [7.0, 8.2, 9.0, 9.6], "optB88-vdW": [6.1, 7.5, 8.4, 9.1], "HSE06-D3(BJ)": [5.3, 6.8, 7.8, 8.6], "spread": [3.3, 2.7, 2.2, 1.9]}, "log10_rate_of_first_reaching_its_product_per_site_per_second": {"r²SCAN+rVV10": [0.3, 0.7, 1.0, 1.2], "rev-vdW-DF2": [1.8, 1.9, 2.0, 2.1], "optB88-vdW": [0.5, 1.2, 1.4], "HSE06-D3(BJ)": [5.3, 5.1, 5.0]}, "log10_rate_per_site_per_second_if_it_were_the_only_reaction": {"r²SCAN+rVV10": [-3.4, -4.8, -6.4], "rev-vdW-DF2": [-6.2, -7.4], "optB88-vdW": [-5.6, -6.5, -7.2, -7.7], "HSE06-D3(BJ)": [2.2, -0.2, -1.9, -3.1]}}, {"equation": "Ru(cymene)* + H₂ → Ru(H₂)* + cymene", "note": "A constrained structure stands in for its transition state, so its rate is rough.", "vibrations": "calculated and estimated", "over_its_transition_state_from_the_bound_molecule": {"log10_prefactor_per_second_at_250_C": 14.5, "arrhenius_activation_energy_eV_at_250_C": {"r²SCAN+rVV10": 1.09, "rev-vdW-DF2": 1.25, "optB88-vdW": 1.06, "HSE06-D3(BJ)": 1.31}, "log10_rate_constant_per_second": {"rev-vdW-DF2": [-0.3, 2.5, 4.4, 5.8], "optB88-vdW": [1.9, 4.3, 5.9, 7.1], "HSE06-D3(BJ)": [1.9, 3.9, 5.4]}}, "log10_chance_that_a_colliding_molecule_reacts_before_it_leaves": {"rev-vdW-DF2": [-13.8, -11.3, -9.6, -8.3], "optB88-vdW": [-14.0, -10.5, -8.6, -7.5], "HSE06-D3(BJ)": [-9.6, -7.4, -6.3, -5.5]}, "log10_rate_per_site_per_second_if_it_were_the_only_reaction": {"rev-vdW-DF2": [-8.5, -6.1, -4.4, -3.2], "optB88-vdW": [-5.3, -3.5, -2.3], "HSE06-D3(BJ)": [-4.3, -2.2, -0.3]}}]}, "run_times": ["r²SCAN+rVV10 relaxation, with the learned potential PET-MAD choosing the steps, 16 runs (108 to 132 atoms): 230 to 3,407 s each on 16 vCPUs (AMD EPYC, Intel Xeon).", "r²SCAN+rVV10 single point, with a search for lower electronic states, 19 runs (108 to 132 atoms): 153 to 941 s each on 16 vCPUs (AMD EPYC, Intel Xeon).", "r²SCAN+rVV10 relaxation of a molecule in the DFT code, with the learned potential PET-MAD choosing the steps, 2 runs (2 to 24 atoms): 13 to 43 s each on 8 vCPUs (AMD EPYC).", "r²SCAN+rVV10 single point of a molecule in the DFT code, with a search for lower electronic states, 2 runs (2 to 24 atoms): 18 to 96 s each on 8 vCPUs (AMD EPYC).", "search for the step's paths with the learned potential PET-MAD and D3(BJ), 3 runs (132 atoms): 6,918 to 9,582 s each on 16 vCPUs (AMD EPYC).", "first guesses at the step's saddles with the learned potential PET-MAD and D3(BJ), 3 runs (132 atoms): 365 to 686 s each on 16 vCPUs (AMD EPYC, Intel Xeon).", "searches for saddles and their ends with a learned potential, and not DFT, 8 runs (132 atoms): 4 to 554 s each on one shared H100.", "turning groups about their bonds, with no energies, 2 runs: 3 s each on 4 vCPUs (Intel Xeon).", "checks of the proposed structures with the learned potential PET-MAD and D3(BJ), 2 runs (132 atoms): 486 to 768 s each on 8 vCPUs (Intel Xeon).", "r²SCAN+rVV10 search for saddles and their ends in the DFT code, with the learned potential PET-MAD choosing the steps, 3 runs (132 atoms): 14,073 to 21,960 s each on 32 vCPUs (AMD EPYC, Intel Xeon).", "search for the lowest product with the learned potential PET-MAD and D3(BJ), 2 runs (132 atoms): 597 to 974 s each on 16 vCPUs (AMD EPYC).", "r²SCAN+rVV10 search near a path's top in the DFT code, with the learned potential PET-MAD choosing the steps, 2 runs (132 atoms): 1,977 to 3,857 s each on 16 vCPUs (Intel Xeon).", "rev-vdW-DF2 single point, with a search for lower electronic states, 7 runs (108 to 132 atoms): 97 to 590 s each on 16 vCPUs (AMD EPYC, Intel Xeon).", "optB88-vdW single point, with a search for lower electronic states, 7 runs (108 to 132 atoms): 127 to 672 s each on 16 vCPUs (AMD EPYC, Intel Xeon).", "HSE06-D3(BJ) single point, with a search for lower electronic states, 7 runs (108 to 132 atoms): 444 to 3,840 s each on 16 vCPUs (AMD EPYC, Intel Xeon).", "anneals by molecular dynamics, and relaxations with a learned potential, and not DFT, 2 runs (108 to 132 atoms): 24 to 59 s each on one shared H100.", "rev-vdW-DF2 single point of a molecule in the DFT code, with a search for lower electronic states, 2 runs (2 to 24 atoms): 10 to 38 s each on 8 vCPUs (AMD EPYC).", "optB88-vdW single point of a molecule in the DFT code, with a search for lower electronic states, 2 runs (2 to 24 atoms): 10 to 40 s each on 8 vCPUs (AMD EPYC).", "HSE06-D3(BJ) single point of a molecule in the DFT code, with a search for lower electronic states (2 atoms): 9 s on 8 vCPUs (AMD EPYC).", "HSE06-D3(BJ) single point of a molecule in the DFT code, with a search for lower electronic states (24 atoms): 42 s on 16 vCPUs (Intel Xeon).", "r²SCAN+rVV10 force constants by finite differences in the DFT code, 6 runs (108 to 132 atoms): 375 to 5,143 s each on 16 vCPUs (AMD EPYC, Intel Xeon).", "r²SCAN+rVV10 force constants by finite differences in the DFT code, 2 runs (2 to 24 atoms): 25 to 886 s each on 8 vCPUs (AMD EPYC)."]}